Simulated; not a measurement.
{"formula": "Ce2RhIr3Si4", "space_group": "P-4m2", "property": "band gap", "method": {"name": "HSE06, without phonons or spin–orbit coupling", "program": "dft", "known_error": "In our tests HSE06 closed several narrow gaps, of up to 0.3 eV, and an optical one of 0.75 eV. A zero can also be false where the real crystal has a lower symmetry."}, "notes": ["The remaining notes are on the crystal's structure and ground state.", "r²SCAN leaves the 4f electron of trivalent Ce at the Fermi level, which can make an insulator a metal. A partly filled 4f shell has several states in r²SCAN, and a calculation can end in one that is up to 0.1 eV per atom above the lowest.", "r²SCAN can give a metal moments that are too large, or that the real one lacks, and can choose the wrong order."], "caution": "The crystal's structure or ground state is in some doubt; see the notes after the results.", "values": {"band_gap_eV": 0.0}, "structure": {"cell": {"a": 4.162, "c": 9.839}, "sites": [["Ce", "2g", 0, 0.5, 0.2565], ["Rh", "1a", 0, 0, 0], ["Ir", "1b", 0.5, 0.5, 0], ["Ir", "2g", 0, 0.5, 0.6276], ["Si", "1c", 0.5, 0.5, 0.5], ["Si", "1d", 0, 0, 0.5], ["Si", "2g", 0, 0.5, 0.8715]], "relaxed_in": "r²SCAN", "starting_structure": "a calculated one from the Alexandria database"}, "ground_state": {"method": "r²SCAN", "program": "dft", "energy_above_hull_meV_per_atom": 0, "band_gap_eV": 0.0, "band_gap_with_spin_orbit_eV": 0.0, "magnetic_order": "antiferromagnetic", "kind_of_order_is_decided_in_this_method": false}, "notes_on_the_results": {"notes": ["The remaining notes are on the crystal's structure and ground state.", "The magnetic order is undecided, since the lowest states are too close to rank with confidence."]}, "run_times": {"this_property": ["HSE06 single point with band energies (20 atoms, 50 k-points, bands at 10 k-points, spin-polarised): 32 min on 16 vCPUs (Intel Xeon).", "HSE06 single point with band energies (20 atoms, 50 k-points, bands at 10 k-points, spin-polarised): 8.1 min on 32 vCPUs (Intel Xeon).", "PBEsol+U single point, 2 runs (20 atoms, 16 k-points, spin-polarised): 50 to 67 s each on 4 vCPUs (Intel Xeon).", "PBEsol+U search for the lowest filling of the orbitals (20 atoms, 16 k-points, spin-polarised, light settings): 1.8 min on 4 vCPUs (Intel Xeon).", "Together these used 13 vCPU-hours."]}}